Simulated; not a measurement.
{"material": "amorphous Sc₀.₇Ba₀.₃O₀.₈₂N₀.₃₅ on AlGaAs₂", "family": "amorphous insulators on silicon, germanium and other cubic channels", "design": {"channel": "AlGaAs2", "host": "Sc", "guest": "Ba", "share": 0.3, "nitrogen": 0.3}, "what": "one cell of amorphous Sc₀.₇Ba₀.₃O₀.₈₂N₀.₃₅", "formula": "Ba14Sc33N17O38", "method": "Quenched from the melt with the learned potential PET-MAD, which also gave the vibrations, and relaxed with its cell in r²SCAN (our DFT code). The gap with vibrations is from one snapshot, so its difference from the gap at rest is noisy. A gap is at Γ. It passes over one filled level for every 20 anions, and up to as many empty ones that are spread over fewer than ten atoms. Our DFT code is version 0.2.0, and VASP is version 6.6.1, in our patched build r10. PET-MAD gives forces in two ways, as the gradient of its energy and by a quicker direct prediction, which needn't agree with it. This cell was quenched with the gradient, and the glasses in the method's own check against measurements with the direct forces. The optical permittivity is from r²SCAN in VASP.", "check_against_measurements": {"summary": "This method failed its check, against internal photoemission from one group on 12 channels and photoemission from seven groups on silicon. Between channels, a change in the insulator's conduction edge over the channel's valence edge was 0.68 eV off (root mean square), where 0.5 was allowed and predicting no change gives 0.70. A change of insulator was 0.69 eV off for electrons, against 0.64, and 0.87 for holes, against 0.92. Without silica, both were about twice as far off as predicting no change. Against internal photoemission, the conduction edges of insulators other than silica lay 0.5 eV too low on silicon, on average, and 0.5 eV too high on germanium. Barriers for holes were 0.7 eV too high on average, and Al₂O₃'s and HfO₂'s on silicon 0.9 to 2.3 eV too high. Nine of the alloy channels weren't compared, SiGe among them. The channel's gap, which the barrier for electrons subtracts, is unchecked, as are the density, the permittivity and the bonds.", "properties": {}}, "caveats": ["By our own rule, a cell is partly crystallised if its cations' strongest Bragg peak is over half a perfect crystal's. Glassy ones have 0.15 to 0.4 of it, and some lie between.", "The hybrid's gaps of these glasses can miss those of real films by about 2 eV either way. Silica's is 9.9 eV against a measured 8.9 (Afanas'ev and Stesmans, 2000)."], "quench_ps": 13.8, "partly_crystallised": false, "density_g_cm3": 4.239, "optical_permittivity_zz": 4.504, "gap_ev": {"r2scan": 2.742, "hse06": 3.455, "dielectric_dependent_pbe0": 3.979, "dielectric_dependent_pbe0_with_vibrations": 3.83}, "cations": {"Ba": {"anions_around": 5.571, "median_bond_angstrom": 2.756}, "Sc": {"anions_around": 4.939, "median_bond_angstrom": 2.097}}, "largest_force_left_ev_angstrom": 0.046, "structure_from_learned_potential": {"lattice_angstrom": [[11.898, 0.0, 0.0], [0.0, 11.898, 0.0], [0.0, 0.0, 11.898]], "sites_fractional": [["O", 0.7605, 0.9294, 0.5577], ["O", 0.2292, 0.4918, 0.9537], ["Sc", 0.1048, 0.4227, 0.0526], ["O", 0.7253, 0.2119, 0.1534], ["Sc", 0.4799, 0.4819, 0.3358], ["Sc", 0.6675, 0.0652, 0.5121], ["N", 0.7253, 0.1926, 0.6382], ["Sc", 0.9558, 0.4803, 0.5358], ["O", 0.5473, 0.1864, 0.4454], ["N", 0.7625, 0.6102, 0.9799], ["Ba", 0.9064, 0.9025, 0.9244], ["O", 0.7506, 0.96, 0.0611], ["Sc", 0.3581, 0.5869, 0.0244], ["Sc", 0.7039, 0.6071, 0.6207], ["N", 0.414, 0.6071, 0.2187], ["Ba", 0.3948, 0.6419, 0.6713], ["Ba", 0.9216, 0.049, 0.6437], ["Sc", 0.3408, 0.3127, 0.23], ["N", 0.6064, 0.5333, 0.4549], ["Sc", 0.2837, 0.4033, 0.8101], ["Sc", 0.9397, 0.7231, 0.6638], ["Sc", 0.6639, 0.1047, 0.7754], ["Sc", 0.8886, 0.2475, 0.429], ["Ba", 0.2352, 0.6238, 0.3812], ["O", 0.777, 0.9884, 0.7852], ["O", 0.1924, 0.0377, 0.1627], ["O", 0.1952, 0.2612, 0.796], ["O", 0.3346, 0.0461, 0.5494], ["N", 0.315, 0.7451, 0.0278], ["N", 0.8716, 0.4079, 0.3866], ["Sc", 0.5908, 0.9734, 0.0153], ["N", 0.7191, 0.4659, 0.7386], ["N", 0.7382, 0.9075, 0.2865], ["Ba", 0.1665, 0.8931, 0.7156], ["N", 0.0354, 0.229, 0.3378], ["O", 0.3131, 0.1692, 0.3115], ["O", 0.6162, 0.3698, 0.9883], ["O", 0.9526, 0.0508, 0.1571], ["O", 0.9499, 0.3076, 0.5845], ["N", 0.4957, 0.6072, 0.9037], ["Sc", 0.5673, 0.9454, 0.2692], ["Sc", 0.5492, 0.2385, 0.0706], ["Ba", 0.1998, 0.2904, 0.5043], ["Ba", 0.1231, 0.8437, 0.0976], ["N", 0.5416, 0.0936, 0.1962], ["O", 0.384, 0.9244, 0.2685], ["O", 0.7766, 0.6391, 0.2363], ["Sc", 0.3595, 0.0619, 0.1478], ["O", 0.9006, 0.2475, 0.8295], ["Sc", 0.5682, 0.4459, 0.8502], ["Sc", 0.418, 0.825, 0.9146], ["O", 0.347, 0.7909, 0.5177], ["O", 0.9741, 0.4703, 0.1548], ["Sc", 0.8459, 0.5646, 0.8322], ["Sc", 0.0747, 0.1553, 0.1811], ["O", 0.373, 0.8557, 0.7561], ["N", 0.5675, 0.8222, 0.1347], ["O", 0.1875, 0.3898, 0.196], ["Sc", 0.7675, 0.5393, 0.3784], ["Ba", 0.5527, 0.3451, 0.5805], ["O", 0.058, 0.0412, 0.8316], ["O", 0.0936, 0.4752, 0.4421], ["Sc", 0.6255, 0.2236, 0.2925], ["Ba", 0.9158, 0.8039, 0.3813], ["N", 0.443, 0.3601, 0.7727], ["O", 0.9181, 0.7713, 0.1056], ["Sc", 0.4327, 0.9131, 0.5971], ["O", 0.1255, 0.7783, 0.297], ["Ba", 0.5887, 0.7502, 0.4124], ["Sc", 0.6475, 0.6985, 0.8868], ["O", 0.5849, 0.7453, 0.6245], ["Sc", 0.6876, 0.8667, 0.6949], ["O", 0.7632, 0.1394, 0.3778], ["O", 0.971, 0.5464, 0.701], ["O", 0.0587, 0.2591, 0.0312], ["Sc", 0.7949, 0.0556, 0.203], ["Sc", 0.4222, 0.0884, 0.4099], ["O", 0.3757, 0.2216, 0.0767], ["N", 0.5202, 0.3495, 0.2288], ["Sc", 0.8238, 0.3171, 0.6999], ["N", 0.0459, 0.7425, 0.801], ["Sc", 0.0319, 0.4006, 0.2996], ["O", 0.9873, 0.5221, 0.9416], ["O", 0.2229, 0.5241, 0.7154], ["O", 0.4072, 0.9762, 0.9991], ["O", 0.3485, 0.4056, 0.3976], ["O", 0.5678, 0.0074, 0.6764], ["Sc", 0.4064, 0.7768, 0.1731], ["Ba", 0.832, 0.327, 0.0213], ["Sc", 0.8951, 0.6107, 0.0895], ["Ba", 0.6128, 0.5399, 0.1249], ["O", 0.5916, 0.8573, 0.8842], ["Ba", 0.3767, 0.1329, 0.8387], ["Sc", 0.058, 0.1998, 0.8687], ["O", 0.0112, 0.8506, 0.5722], ["N", 0.8427, 0.6233, 0.5136], ["O", 0.5332, 0.9611, 0.4486], ["Sc", 0.745, 0.8073, 0.1533], ["Ba", 0.198, 0.9446, 0.3873], ["O", 0.5851, 0.1287, 0.9293], ["Sc", 0.0967, 0.5844, 0.818], ["N", 0.7789, 0.7145, 0.7516]]}, "structure_after_r2scan": {"lattice_angstrom": [[12.106, 0.249, 0.337], [0.249, 11.872, -0.358], [0.337, -0.358, 11.616]], "sites_fractional": [["O", 0.7543, 0.9146, 0.5528], ["O", 0.2372, 0.495, 0.9614], ["Sc", 0.1123, 0.4213, 0.0534], ["O", 0.7199, 0.209, 0.1468], ["Sc", 0.4742, 0.4935, 0.3447], ["Sc", 0.6694, 0.0512, 0.5], ["N", 0.7328, 0.1866, 0.6263], ["Sc", 0.9421, 0.476, 0.5363], ["O", 0.5423, 0.1678, 0.4465], ["N", 0.7665, 0.6198, 0.9932], ["Ba", 0.9161, 0.915, 0.9198], ["O", 0.7462, 0.9484, 0.0515], ["Sc", 0.364, 0.5891, 0.0308], ["Sc", 0.6984, 0.6095, 0.631], ["N", 0.4089, 0.6087, 0.219], ["Ba", 0.4069, 0.6235, 0.662], ["Ba", 0.9184, 0.0381, 0.6355], ["Sc", 0.3368, 0.3178, 0.2483], ["N", 0.6043, 0.5346, 0.4592], ["Sc", 0.2938, 0.4003, 0.814], ["Sc", 0.9342, 0.7188, 0.664], ["Sc", 0.6608, 0.1127, 0.7698], ["Sc", 0.8833, 0.2397, 0.4243], ["Ba", 0.2224, 0.6407, 0.3882], ["O", 0.7729, 0.9935, 0.7868], ["O", 0.1937, 0.0415, 0.1592], ["O", 0.2021, 0.2666, 0.7816], ["O", 0.3305, 0.0317, 0.5653], ["N", 0.3202, 0.75, 0.0397], ["N", 0.8685, 0.3993, 0.3867], ["Sc", 0.5889, 0.9844, 0.0119], ["N", 0.7255, 0.4655, 0.7376], ["N", 0.7361, 0.9127, 0.2832], ["Ba", 0.1727, 0.8755, 0.6891], ["N", 0.0265, 0.2153, 0.3204], ["O", 0.3174, 0.1747, 0.3292], ["O", 0.6207, 0.3723, 0.9896], ["O", 0.9473, 0.0499, 0.1191], ["O", 0.9505, 0.3041, 0.5796], ["N", 0.5047, 0.6107, 0.9093], ["Sc", 0.5661, 0.9428, 0.2633], ["Sc", 0.5462, 0.2458, 0.0698], ["Ba", 0.1984, 0.329, 0.5435], ["Ba", 0.1245, 0.8438, 0.0878], ["N", 0.5452, 0.0864, 0.1819], ["O", 0.3834, 0.9418, 0.2802], ["O", 0.7822, 0.6383, 0.2441], ["Sc", 0.3614, 0.0704, 0.1544], ["O", 0.9019, 0.248, 0.8271], ["Sc", 0.5755, 0.4474, 0.852], ["Sc", 0.4179, 0.8271, 0.9179], ["O", 0.3467, 0.7727, 0.5341], ["O", 0.981, 0.4724, 0.1618], ["Sc", 0.8432, 0.565, 0.835], ["Sc", 0.067, 0.1504, 0.1548], ["O", 0.368, 0.8695, 0.7669], ["N", 0.57, 0.8086, 0.1322], ["O", 0.1863, 0.3868, 0.1991], ["Sc", 0.766, 0.5324, 0.3793], ["Ba", 0.5648, 0.3408, 0.5718], ["O", 0.0643, 0.0454, 0.8055], ["O", 0.0825, 0.4801, 0.4422], ["Sc", 0.6144, 0.2152, 0.2914], ["Ba", 0.9184, 0.7947, 0.3695], ["N", 0.4549, 0.3625, 0.7725], ["O", 0.9248, 0.7696, 0.1125], ["Sc", 0.4379, 0.8956, 0.6018], ["O", 0.129, 0.8061, 0.2961], ["Ba", 0.632, 0.7574, 0.4175], ["Sc", 0.6439, 0.7086, 0.9148], ["O", 0.5783, 0.7548, 0.6316], ["Sc", 0.6807, 0.8675, 0.7088], ["O", 0.7593, 0.1395, 0.3665], ["O", 0.9721, 0.5449, 0.6989], ["O", 0.0637, 0.2606, 0.0179], ["Sc", 0.7926, 0.0542, 0.1915], ["Sc", 0.4129, 0.0742, 0.4244], ["O", 0.376, 0.2279, 0.09], ["N", 0.5157, 0.3493, 0.2404], ["Sc", 0.8239, 0.3103, 0.6992], ["N", 0.0457, 0.7401, 0.7965], ["Sc", 0.0345, 0.3912, 0.3003], ["O", 0.9906, 0.5217, 0.9406], ["O", 0.2299, 0.5078, 0.708], ["O", 0.4101, 0.9801, 0.0029], ["O", 0.3412, 0.43, 0.4125], ["O", 0.5645, 0.0129, 0.6807], ["Sc", 0.4044, 0.78, 0.1865], ["Ba", 0.836, 0.3261, 0.0324], ["Sc", 0.903, 0.6083, 0.091], ["Ba", 0.6163, 0.5445, 0.1366], ["O", 0.5849, 0.8613, 0.8773], ["Ba", 0.3772, 0.1123, 0.8261], ["Sc", 0.0618, 0.2046, 0.8485], ["O", 0.0025, 0.8366, 0.5672], ["N", 0.8346, 0.6214, 0.5171], ["O", 0.532, 0.9476, 0.4493], ["Sc", 0.7501, 0.8042, 0.1433], ["Ba", 0.1727, 0.9923, 0.3757], ["O", 0.5773, 0.1304, 0.927], ["Sc", 0.0935, 0.5807, 0.81], ["N", 0.773, 0.7141, 0.7614]]}, "run_times": ["r²SCAN and HSE06 on the channel's crystal in our DFT code (8 atoms): 41 s on 16 vCPUs (AMD EPYC).", "melt and quench of the insulator on the channel with PET-MAD, 10 runs (229 atoms): 680 to 1,162 s each on 16 vCPUs (AMD EPYC, Intel Xeon).", "r²SCAN relaxation of the stack in our DFT code, 10 runs (229 atoms): 217 to 605 s each on 16 vCPUs (AMD EPYC, Intel Xeon).", "melt, quench and vibrations of the glass with PET-MAD, on its energy's gradient, 6 runs (102 atoms): 3,028 to 4,503 s each on 4 vCPUs (AMD EPYC).", "r²SCAN relaxation of the glass in our DFT code, 6 runs (102 atoms): 154 to 413 s each on 16 vCPUs (AMD EPYC).", "levels of the glass in our DFT code, once with HSE06 and twice with dielectric-dependent PBE0, 6 runs (102 atoms): 283 to 352 s each on 16 vCPUs (AMD EPYC)."]}